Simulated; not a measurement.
{"formula": "Rb2V4O9", "space_group": "P4_2/m", "property": "orbital make-up of the electronic states", "method": {"name": "r²SCAN+U (U = 1 eV on V), with Löwdin's projections of the states", "program": "our DFT code", "known_error": "In our tests on eleven compounds of Cr to Ni, VASP's U, which acts on other orbitals than our DFT code's, gave the d states 1 to 9 points more of the valence edge, in one made the lowest empty state another band's, and moved the d states' centre up by up to 0.4 eV and the anion's p down by up to 0.6 in the five where those were compared, while another choice of orbitals often changes a share by 10 to 60% of itself."}, "notes": ["Our DFT code projects the states on free atoms' orbitals, made orthogonal by Löwdin's method, and our own script averages over energy, so counts and shares are approximate.", "A shell's centre is the mean energy of the middle 80% of its filled states, over all its element's atoms, and its marks are the means around their 10% and 90% points. Its count includes its share of the bonds, so a formally empty shell has one too.", "What a shell has below the lowest energy that is counted, as in the 2s bands of N, O and F, is left out, so its count can be short.", "Energies are from the valence-band top, and states are counted down to −12 eV, or −17 for Rb 4p. A shell may have gaps between its marks, so its centre is a mean and needn't be a level. Weight in a distant band can pull a mark far out, and the centre too.", "The U lowers the filled states of the shell that it acts on and raises the empty ones, so these figures depend on its size.", "The shares of the highest filled and the lowest empty state are means over any states that are degenerate with them. Those within 0.3 eV can differ, since a flatter band nearby can outweigh that state.", "The rest of the states lies in shells that aren't named, such as most elements' outer s, or in no orbital, as between the atoms. Most metals' empty p shells aren't projected on, so their neighbours' counts and shares take in part of that weight.", "These states are calculated without spin–orbit coupling, which would split Rb 4p.", "The remaining notes are on the crystal's structure and ground state.", "r²SCAN+U can choose the wrong magnetic order, or give one to a crystal that really has none.", "A U can give moments to a compound with one d electron that really has none, as it does the metal SrVO₃, and VO₂, whose ions really pair."], "caution": "The crystal's structure or ground state is in some doubt; see the notes after the results.", "values": {"filled_shells": {"Rb 4p": {"electrons_per_atom": 6.0, "centre_eV": -10.63, "lower_mark_eV": -10.8, "upper_mark_eV": -10.5}, "V 3d": {"electrons_per_atom": 3.1, "centre_eV": -3.44, "lower_mark_eV": -5.9, "upper_mark_eV": -0.1}, "O 2p": {"electrons_per_atom": 4.9, "centre_eV": -3.91, "lower_mark_eV": -5.8, "upper_mark_eV": -2.5}}, "shares_within_0.3_eV_of_the_valence_band_top_percent": {"V 3d": 79, "O 2p": 19, "the rest": 2}, "shares_within_0.3_eV_of_the_conduction_band_bottom_percent": {"V 3d": 74, "O 2p": 20, "the rest": 5}, "shares_of_the_highest_filled_state_percent": {"V 3d": 78, "O 2p": 20, "the rest": 2}, "shares_of_the_lowest_empty_state_percent": {"V 3d": 74, "O 2p": 22, "the rest": 4}}, "structure": {"cell": {"a": 5.657, "c": 14.894}, "sites": [["Rb", "4j", 0.2465, 0.2692, 0], ["V", "8k", 0.1457, 0.2881, 0.3008], ["O", "2e", 0, 0, 0.25], ["O", "8k", 0.1878, 0.6231, 0.2869], ["O", "8k", 0.2275, 0.7749, 0.0967]], "relaxed_in": "r²SCAN+U (U = 1 eV on V)", "starting_structure": "a calculated one from the Materials Project"}, "ground_state": {"method": "r²SCAN+U", "program": "our DFT code", "energy_above_hull_meV_per_atom": 0, "magnetic_order": "antiferromagnetic", "kind_of_order_is_decided_in_this_method": false}, "notes_on_the_results": {"notes": ["The highest energy at which Rb 4p holds most of the states is −10.36 eV, and the next band begins 3.50 eV above that.", "The remaining notes are on the crystal's structure and ground state.", "The magnetic order is undecided, since the lowest states are too close to rank with confidence.", "The electrons with a U may settle in several states, and this is the lowest that a search found in this cell."]}, "run_times": {"this_property": ["Our DFT code, r²SCAN+U single point with density of states (60 atoms, 3×3×3 k-mesh, 196-point k-mesh for the density of states, spin-polarised): 4.2 min on 16 vCPUs (AMD EPYC)."]}}